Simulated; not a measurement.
{"formula": "VNi2Cu", "space_group": "P4/mmm", "property": "optical response and colour of a metal", "method": {"name": "r²SCAN", "program": "dft", "known_error": "In our tests on 21 metals, its reflectance near 633 nm missed the measured one by 4 percentage points in the median, but by 19 to 28 in copper, TiN and AuAl₂, and in an earlier test by 38 in VN."}, "notes": ["The spectrum is that of independent particles, without local fields or spin–orbit coupling. The free electrons' damping isn't calculated, but taken as 0.1 eV. The transitions between bands are smeared by 0.1 eV, and their lifetimes, which would smooth peaks and dips, are left out.", "A reflectance is a flat surface's at normal incidence, and the colour is that of its mirror reflection in daylight. They and ε are means over polarisations. The film is free-standing and has that mean ε, and the sunlight is AM1.5G. The sphere is far smaller than the wavelength, and a value for a range is a mean over photon energy. The dip is the lowest clear local minimum from 390 to 750 nm, and its place is only rough.", "r²SCAN puts the filled d bands of Cu too high, so any transitions from them begin too low, in a true metal by some tenths of an eV. These are the figures of the magnetic order that is given, and can change much with that order. The plasma energy and colour can be far off if the moments are false.", "The lowest plasmon is taken as the first energy at which ε₁ rises through zero with an ε₂ under 2, or under 5 if that zero is sharp. The strongest peak of energy loss can lie far higher. Over 8 eV ε₁ often grazes zero, so the plasmon can be many eV wide, and another zero could have counted. Its energy hasn't been tested against measurement."], "caution": "The crystal's structure or ground state is in some doubt; see the notes after the results.", "structure": {"cell": {"a": 2.538, "c": 6.993}, "sites": [["V", "1a", 0, 0, 0], ["Ni", "2h", 0.5, 0.5, 0.2515], ["Cu", "1b", 0, 0, 0.5]], "relaxed_in": "r²SCAN", "starting_structure": "a calculated one from the Alexandria database"}, "values": {"unscreened_plasma_energy_of_free_electrons_eV": 5.29, "least_unscreened_plasma_energy_over_polarisations_eV": 4.96, "polarisation_of_plasmon_and_onset": "none, as they are those of the mean ε", "lowest_plasmon_eV": 12.13, "interband_onset_eV": null, "reflectance_percent": {"450 nm": 63, "550 nm": 59, "633 nm": 61, "650 nm": 61}, "permittivity_at_633_nm": {"ε1": -5.0, "ε2": 24}, "dip_in_reflectance": {"wavelength_nm": 570, "reflectance_percent": 58}, "interband_ε2": {"0.5 eV": 94, "0.75 eV": 60, "1 eV": 47, "1.25 eV": 37, "1.5 eV": 30, "2 eV": 23, "3 eV": 20, "5 eV": 6.9}, "plasmonic_quality_−ε1/ε2_at_633_nm": 0.21, "colour_CIELAB": {"L*": 82, "a*": 0, "b*": -3, "C*": 3}, "sunlight_absorbed_by_an_opaque_piece_percent": 33, "daylight_through_a_10_nm_film_percent": 17, "width_of_hyperbolic_range_eV": 0.0, "absorption_of_a_small_sphere_in_water_um2_per_um3": {"400 to 700 nm": 11, "700 to 1350 nm": 4.0}, "mean_interband_ε2_from_800_to_2500_nm": 50}, "ground_state": {"method": "r²SCAN", "program": "dft", "energy_above_hull_meV_per_atom": 90, "magnetic_order": "ferromagnetic", "kind_of_order_is_decided_in_this_method": false}, "notes_on_the_results": {"notes": ["The free electrons' plasma energy is 5.29 eV (5.4 across c and 5.0 along c). With the transitions between bands, the lowest plasmon lies at 12.13 eV, where the mean ε₁ rises through zero and ε₂, with the free electrons' part, is 1.6.", "The mean ε₂ of the transitions between bands is already over 1 at 0.3 eV, the lowest energy that is looked at, so no onset is given. A clear window, in which it stays under 1 just above the plasmon, is looked for only where the plasmon lies under 5 eV.", "At 633 nm, by axis, ε is −9.2 + 25i across c and 3.3 + 21i along c. Depending on the polarisation, it reflects 65% across c and 52% along c, a contrast of 12 points by the unrounded values.", "The absorption of a small sphere of it in water has no strong, clear peak between 0.5 and 5 eV, but rises to 78 μm² per μm³ by 5 eV. The sphere's plasmon needs ε₁ near −3.5 and a small ε₂.", "From 1.84 eV to 2.38 eV, ε₁ is negative for one polarisation and positive for another. But to count as hyperbolic it has to be larger in size than ε₂ in both, and no such range is 0.05 eV wide. Within that stretch it comes nearest at 2.12 eV, where ε is −5.2 + 23i across c and 5.0 + 24i along c.", "The remaining notes are on the crystal's structure and ground state.", "The magnetic order is undecided, since the lowest states are too close to rank with confidence. DFT often gives a metal weak moments that the real one lacks, so this one's may not be real."]}, "run_times": {"this_property": ["r²SCAN single point with independent-particle optics (4 atoms, 4,732 k-points, 1,183-point k-mesh for the optics, 67 bands, k·p interpolation between the k-points, spin-polarised): 1.9 min on 4 vCPUs (AMD EPYC)."]}}